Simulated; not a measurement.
{"formula": "DyCo2Ge2", "space_group": "I4/mmm", "property": "shifts of the vibrations at Γ with pressure", "method": {"name": "harmonic modes at Γ, from force constants by displacements in r²SCAN, in cells with 2% less and more volume, with the shape and atoms relaxed, in the same magnetic order", "program": "Our DFT code, with our own scripts for the modes and their slopes", "known_error": "In our only test on a metal, Sb, the slope was nearly twice the measured one, while in 14 insulators without moments, half of 62 measured slopes, all under 10 cm⁻¹ per GPa, were met within 0.4."}, "notes": ["A Grüneisen parameter is −d ln ν/d ln V, and a slope is that times the frequency over the bulk modulus, both at zero pressure and 0 K.", "In our tests, two codes' Grüneisen parameters differed by up to 0.15 for lines above 170 cm⁻¹, and mostly by up to 0.4 for those from 90 to 150, and none under 90 was compared. For a line near 90 cm⁻¹ that pressure softens fast, they were −5.9 and −4.4.", "In our tests on 20 non-magnetic metals in r²SCAN, 1.5 times the k-points along each axis changed the highest line's Grüneisen parameter by 3% or less in 18, and by 10 and 14% in the other two.", "The magnetic order lowers the symmetry, and so splits some lines. Their means are given.", "The k-points can move a metal's low modes far: in our tests a denser mesh raised one by half in one metal, and made a large imaginary one real in another.", "Our tests of these vibrations against measurement had no crystal with a partly filled 4f shell in the core.", "The remaining notes are on the crystal's structure and ground state.", "Dy is calculated as trivalent, with its 4f electrons held in the core, so their moment and levels are left out. Its PAW file is pslibrary's, regenerated with an added f projector that was set by agreement with VASP.", "r²SCAN can give a metal moments that are too large, or that the real one lacks, and can choose the wrong order."], "caution": "Some of these results are doubtful; see the notes after them.", "values": {"highest_mode_slope_cm-1_per_GPa": 4.0, "highest_mode_gruneisen_parameter": 1.67, "least_gruneisen_parameter_of_modes_from_50_cm-1": 1.4, "modes": [{"frequency_cm-1": 108, "symmetry": "A2u", "allowed_in": "infrared", "gruneisen_parameter": 2.7, "slope_cm-1_per_GPa": 2.4, "kinetic_energy_and_motion": "Dy 62%, Ge 21%, Co 17%"}, {"frequency_cm-1": 123, "symmetry": "Eu", "allowed_in": "infrared", "gruneisen_parameter": 2.2, "slope_cm-1_per_GPa": 2.2, "kinetic_energy_and_motion": "Dy 61%, Co 23%, Ge 16%"}, {"frequency_cm-1": 140, "symmetry": "Eg", "allowed_in": "Raman", "gruneisen_parameter": 1.4, "slope_cm-1_per_GPa": 1.6, "kinetic_energy_and_motion": "Ge 63%, Co 37%"}, {"frequency_cm-1": 206, "symmetry": "B1g", "allowed_in": "Raman", "gruneisen_parameter": 1.71, "slope_cm-1_per_GPa": 2.8, "kinetic_energy_and_motion": "Co 100%"}, {"frequency_cm-1": 247, "symmetry": "A1g", "allowed_in": "Raman", "gruneisen_parameter": 2.2, "slope_cm-1_per_GPa": 4.4, "kinetic_energy_and_motion": "Ge 100%"}, {"frequency_cm-1": 259, "symmetry": "A2u", "allowed_in": "infrared", "gruneisen_parameter": 1.5, "slope_cm-1_per_GPa": 3.1, "kinetic_energy_and_motion": "Co 55%, Ge 45%; stretches Co–Ge"}, {"frequency_cm-1": 282, "symmetry": "Eu", "allowed_in": "infrared", "gruneisen_parameter": 1.42, "slope_cm-1_per_GPa": 3.2, "kinetic_energy_and_motion": "Ge 50%, Co 50%; stretches Co–Ge"}, {"frequency_cm-1": 298, "symmetry": "Eg", "allowed_in": "Raman", "gruneisen_parameter": 1.67, "slope_cm-1_per_GPa": 4.0, "kinetic_energy_and_motion": "Co 63%, Ge 37%; stretches Co–Ge"}], "bulk_modulus_GPa": 124, "percent_change_of_axes_for_1_percent_of_volume": {"a": 0.37, "c": 0.27}}, "structure": {"cell": {"a": 3.996, "c": 9.828}, "sites": [["Dy", "2a", 0, 0, 0], ["Co", "4d", 0, 0.5, 0.25], ["Ge", "4e", 0, 0, 0.3698]], "relaxed_in": "r²SCAN", "starting_structure": "a calculated one from the Materials Project"}, "ground_state": {"method": "r²SCAN", "program": "our DFT code", "energy_above_hull_meV_per_atom": 0, "magnetic_order_without_4f_moments": "antiferromagnetic"}, "notes_on_the_results": {"notes": ["If it's really a metal, free electrons largely hide the infrared lines.", "A separate calculation of its harmonic spectrum, by frozen waves, found no imaginary mode at its own wavevectors.", "The remaining notes are on the crystal's structure and ground state.", "In its magnetic order, a distortion strains the crystal by up to 1.1%, which is averaged out in the structure that is given."]}, "run_times": {"this_property": ["Our DFT code, r²SCAN relaxation in a fixed cell, 6 runs (10 atoms, 560 k-points, spin-polarised): from 25 s (2 steps) to 43 s (3 steps) on 16 vCPUs (AMD EPYC), summing to 3.5 min.", "Our DFT code, r²SCAN finite-difference Γ-point phonons with their ground state, 3 runs (10 atoms, 560 k-points, spin-polarised): 11 to 16 min each on 16 vCPUs (AMD EPYC), summing to 43 min.", "Together these used 12 vCPU-hours."]}}